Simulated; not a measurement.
{"formula": "Cs3Al2As3", "space_group": "P2_1/m", "property": "refractive index and optical absorption", "method": {"name": "r²SCAN+rVV10 by independent particles, moved to HSE06's gap, without excitons, local fields, phonons or spin–orbit coupling", "program": "dft", "known_error": "In our tests on 54 crystals with direct gaps over 1.2 eV, it missed the refractive index measured below the gap by 3% on average, while Abbe numbers were about a quarter too high, and absorption near the edge was often only half the measured."}, "notes": ["The onsets share the error of HSE06's gap. In our tests on 150 semiconductors to which it gave 1 to 4 eV, HSE06 missed the measured gap by 0.3 eV on average, and was up to about 1 eV too narrow in ionic ones.", "Coordinates of k are in the reciprocal axes of the conventional cell.", "The remaining notes are on the crystal's structure and ground state.", "The gap in r²SCAN+rVV10 is typically 20 to 30% too narrow, by our tests."], "caution": "Some of these results are doubtful; see the notes after them.", "values": {"refractive_index_at_long_wavelengths": 2.61, "electronic_permittivity": 6.79, "refractive_index_at_589_nm": 2.98, "refractive_index_at_589_nm_by_polarisation": {"nearly perpendicular to the bc plane": 2.82, "at 5° from c": 2.99, "along b": 3.12}, "birefringence_at_long_wavelengths": 0.13, "birefringence_at_589_nm": 0.299, "abbe_number": null, "onset_of_direct_absorption_at_1_per_μm_eV": 2.04, "onset_above_band_gap_eV": 0.21, "onset_of_direct_absorption_at_10_per_μm_eV": 2.77, "direct_absorption_at_589_nm_per_μm": 1.5, "efficiency_of_an_ideal_solar_cell_0.5_μm_thick_by_direct_absorption_percent": 21.0}, "structure": {"cell": {"a": 8.093, "b": 6.022, "c": 10.904, "beta": 109.52}, "sites": [["Cs", "2e", 0.0284, 0.25, 0.1454], ["Cs", "2e", 0.3482, 0.25, 0.9396], ["Cs", "2e", 0.9632, 0.25, 0.5957], ["Al", "4f", 0.49, 0.0002, 0.3498], ["As", "2e", 0.3262, 0.25, 0.4638], ["As", "2e", 0.6704, 0.25, 0.2703], ["As", "2e", 0.7083, 0.25, 0.8128]], "relaxed_in": "r²SCAN+rVV10", "starting_structure": "a guess, made by putting other elements into another crystal's structure, and relaxing or resizing it with learned potentials"}, "ground_state": {"method": "r²SCAN+rVV10", "program": "dft", "energy_above_hull_meV_per_atom": 0, "magnetic_order": "none"}, "notes_on_the_results": {"notes": ["Every transition is moved up by 0.36 eV, which makes the least direct gap 1.84 eV, as in HSE06. That is also its band gap.", "The transition across r²SCAN+rVV10's least direct gap, at the zone-boundary point k = (0.5, 0, 0), is weak: its Kane energy 2|p|²/m is 0.48 eV, as a mean over polarisations. The first transition at that point whose mean Kane energy is 1 eV or more lies 2.07 eV higher.", "Some polarisation reaches 1 per μm at 1.87 eV, and at 2.50 eV all of them do, a spread of 0.63 eV. The first polarisation lies at 3° from c and the last perpendicular to the bc plane, 85° apart.", "Up to 9 eV, the mean ε₂, smoothed by 0.1 eV, has a peak of 12 at 4.7 eV.", "Light of 589 nm lies above the direct gap, so the index there is the real part of a complex one, which we haven't tested and which can change fast with the wavelength. The mean index rises by 0.3067 from 656 to 486 nm, for an Abbe number of 6.5, which doesn't count, since the crystal absorbs at or near those wavelengths.", "Sunlight (AM1.5G) offers 18.6 mA/cm² above the band gap of 1.84 eV, of which a film 500 nm thick on a mirror, with no reflection at its front, absorbs 14.8. With only the radiative loss of a perfect absorber with that gap, a film's efficiency would be 21.0%."]}, "run_times": {"this_property": ["HSE06 single point with band energies (16 atoms, 36 k-points, bands at 5 k-points): 31 s on 32 vCPUs (Intel Xeon).", "r²SCAN+rVV10 single point with independent-particle optics (16 atoms, 36 k-points, 18-point k-mesh for the optics, 165 bands, k·p interpolation between the k-points): 2.3 min on 4 vCPUs (Intel Xeon).", "r²SCAN+rVV10 single point with independent-particle optics (16 atoms, 36 k-points, 1 k-point for the optics, 26 empty bands): 76 s on 4 vCPUs (Intel Xeon).", "Together these used 31 vCPU-minutes."]}}